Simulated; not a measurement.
{"formula": "NaAg5Br8", "space_group": "I-4", "property": "optical response and colour of a metal", "method": {"name": "r²SCAN+rVV10", "program": "dft", "known_error": "In our tests on 21 metals, its reflectance near 633 nm missed the measured one by 4 percentage points in the median, but by 19 to 28 in copper, TiN and AuAl₂, and in an earlier test by 38 in VN."}, "notes": ["The spectrum is that of independent particles, without local fields or spin–orbit coupling. The free electrons' damping isn't calculated, but taken as 0.1 eV. The transitions between bands are smeared by 0.1 eV, and their lifetimes, which would smooth peaks and dips, are left out.", "A reflectance is a flat surface's at normal incidence, and the colour is that of its mirror reflection in daylight. They and ε are means over polarisations. The film is free-standing and has that mean ε, and the sunlight is AM1.5G. The sphere is far smaller than the wavelength, and a value for a range is a mean over photon energy. The dip is the lowest clear local minimum from 390 to 750 nm, and its place is only rough.", "r²SCAN+rVV10 puts the filled d bands of Ag too high, so any transitions from them begin too low, in a true metal by some tenths of an eV.", "The lowest plasmon is taken as the first energy at which ε₁ rises through zero with an ε₂ under 2, or under 5 if that zero is sharp. The strongest peak of energy loss can lie far higher."], "caution": "The crystal's structure or ground state is in some doubt; see the notes after the results.", "structure": {"cell": {"a": 9.18, "c": 8.271}, "sites": [["Na", "2a", 0, 0, 0], ["Ag", "2c", 0, 0.5, 0.25], ["Ag", "8g", 0.2535, 0.213, 0.3754], ["Br", "8g", 0.0379, 0.7817, 0.3494], ["Br", "8g", 0.0452, 0.712, 0.9001]], "relaxed_in": "r²SCAN+rVV10", "starting_structure": "a calculated one from the Alexandria database"}, "values": {"unscreened_plasma_energy_of_free_electrons_eV": 1.7, "least_unscreened_plasma_energy_over_polarisations_eV": 1.18, "polarisation_of_plasmon_and_onset": "across c", "lowest_plasmon_eV": 1.52, "interband_onset_eV": null, "width_of_clear_window_above_plasmon_eV": 0.0, "reflectance_percent": {"450 nm": 8, "550 nm": 7, "633 nm": 4, "650 nm": 3}, "permittivity_at_633_nm": {"ε1": 1.9, "ε2": 0.69}, "dip_in_reflectance": {"wavelength_nm": 650, "reflectance_percent": 3}, "interband_ε2": {"0.5 eV": 14, "0.75 eV": 6.8, "1 eV": 3.9, "1.25 eV": 3.7, "1.5 eV": 2.2, "2 eV": 0.62, "3 eV": 0.35, "5 eV": 3.2}, "colour_CIELAB": {"L*": 31, "a*": -7, "b*": -6, "C*": 9}, "sunlight_absorbed_by_an_opaque_piece_percent": 77, "daylight_through_a_10_nm_film_percent": 91, "width_of_hyperbolic_range_eV": 0.0, "absorption_of_a_small_sphere_in_water_um2_per_um3": {"400 to 700 nm": 4.3, "700 to 1350 nm": 21}, "mean_interband_ε2_from_800_to_2500_nm": 5.2}, "ground_state": {"method": "r²SCAN+rVV10", "program": "dft", "energy_above_hull_meV_per_atom": 30, "magnetic_order": "none"}, "notes_on_the_results": {"notes": ["The free electrons' plasma energy is 1.70 eV (1.9 across c and 1.2 along c). The plasmon is given for light polarised across c, where the crystal conducts best. With the transitions between bands, the lowest plasmon lies at 1.52 eV, where that polarisation's ε₁ rises through zero and ε₂, with the free electrons' part, is 1.6. By axis, the lowest plasmons are: 1.52 eV across c and none under 8 eV (a zero at 0.66 eV is too damped) along c.", "Up to 8 eV, the mean ε₂ of the transitions between bands has a local peak of 0.95 at 2.4 eV. For light polarised across c, the ε₂ of the transitions between bands is already over 1 at 0.3 eV, the lowest energy that is looked at, so no onset is given. But it falls under 1 higher up. Counting only energies below 5 eV, it stays there longest from 2.42 eV, and that stretch ends at 3.95 eV. It is over 1 at the plasmon, so no clear window, in which it would stay under 1, opens there.", "At 633 nm, depending on the polarisation, it reflects 3% across c and 5% along c, a contrast of 2 points.", "Between 0.5 and 5 eV, a small sphere of it in water absorbs with its most prominent peak at 1.15 eV, where its cross-section for each volume is 31 μm² per μm³ and ε is −2.9 + 2.8i for the polarisation that absorbs most. The sphere's plasmon needs ε₁ near −3.5 and a small ε₂.", "From 0.67 eV to 1.52 eV, ε₁ is negative for one polarisation and positive for another. But to count as hyperbolic it has to be larger in size than ε₂ in both, and no such range is 0.05 eV wide. Within that stretch it comes nearest at 1.08 eV, where ε is −4.1 + 3.1i across c and 3.9 + 4.7i along c.", "The remaining notes are on the crystal's structure and ground state.", "The crystal's relaxation moved far from the starting structure.", "The ground state's Fermi level lies about 0.2 eV below a gap of about 2.2 eV, with 2 holes between them for every 14 atoms.", "By the formula's charges, there are holes on its Ag or its anions, which r²SCAN+rVV10 may spread too far. So the real crystal may have moments or a gap, as most other salts with such holes do in our calculations."]}, "run_times": {"this_property": ["r²SCAN+rVV10 single point with independent-particle optics (14 atoms, 192 k-points, 178 bands, k·p interpolation between the k-points): 45 s on 16 vCPUs (Intel Xeon)."]}}